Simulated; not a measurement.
{"formula": "K3Na3VCl8", "space_group": "R-3m", "property": "orbital make-up of the electronic states", "method": {"name": "r²SCAN+U+rVV10 (U = 1 eV on V), with Löwdin's projections of the states", "program": "our DFT code", "known_error": "In our tests on eleven compounds of Cr to Ni, VASP's U, which acts on other orbitals than our DFT code's, gave the d states 1 to 9 points more of the valence edge, in one made the lowest empty state another band's, and moved the d states' centre up by up to 0.4 eV and the anion's p down by up to 0.6 in the five where those were compared, while another choice of orbitals often changes a share by 10 to 60% of itself."}, "notes": ["Our DFT code projects the states on free atoms' orbitals, made orthogonal by Löwdin's method, and our own script averages over energy, so counts and shares are approximate.", "A shell's centre is the mean energy of the middle 80% of its filled states, over all its element's atoms, and its marks are the means around their 10% and 90% points. Its count includes its share of the bonds, so a formally empty shell has one too.", "Energies are from the valence-band top, and states are counted down to −17 eV. A shell may have gaps between its marks, so its centre is a mean and needn't be a level. Weight in a distant band can pull a mark far out, and the centre too.", "The U lowers the filled states of the shell that it acts on and raises the empty ones, so these figures depend on its size.", "The shares of the highest filled and the lowest empty state are means over any states that are degenerate with them. Those within 0.3 eV can differ, since a flatter band nearby can outweigh that state.", "The rest of the states lies in shells that aren't named, such as most elements' outer s, or in no orbital, as between the atoms. Most metals' empty p shells aren't projected on, so their neighbours' counts and shares take in part of that weight.", "The remaining notes are on the crystal's structure and ground state.", "In our tests on five chlorides and bromides, the gap in r²SCAN with a U was up to 1.5 eV too narrow.", "r²SCAN+U+rVV10 can choose the wrong magnetic order, or give one to a crystal that really has none."], "caution": "The crystal's structure or ground state is in some doubt; see the notes after the results.", "values": {"filled_shells": {"K 3p": {"electrons_per_atom": 6.0, "centre_eV": -13.36, "lower_mark_eV": -13.5, "upper_mark_eV": -13.2}, "V 3d": {"electrons_per_atom": 3.6, "centre_eV": -0.73, "lower_mark_eV": -3.8, "upper_mark_eV": 0.0}, "Cl 3p": {"electrons_per_atom": 5.7, "centre_eV": -3.22, "lower_mark_eV": -4.1, "upper_mark_eV": -2.6}}, "shares_within_0.3_eV_of_the_valence_band_top_percent": {"V 3d": 88, "Cl 3p": 10, "the rest": 1}, "shares_within_0.3_eV_of_the_conduction_band_bottom_percent": {"V 3d": 74, "Cl 3p": 10, "the rest": 17}, "shares_of_the_highest_filled_state_percent": {"V 3d": 87, "Cl 3p": 12, "the rest": 1}, "shares_of_the_lowest_empty_state_percent": {"V 3d": 72, "Cl 3p": 8, "the rest": 21}, "other_spins_edge_below_the_valence_band_top_eV": 2.42, "other_spins_edge_above_the_conduction_band_bottom_eV": 0.26, "top_and_bottom_have_opposite_spins": false}, "structure": {"cell": {"a": 8.043, "c": 21.172}, "sites": [["K", "9d", 0.5, 0, 0.5], ["Na", "9e", 0.5, 0, 0], ["V", "3a", 0, 0, 0], ["Cl", "6c", 0, 0, 0.2602], ["Cl", "18h", 0.1514, 0.8486, 0.0669]], "relaxed_in": "r²SCAN+U+rVV10 (U = 1 eV on V)", "starting_structure": "a calculated one from the Alexandria database"}, "ground_state": {"method": "r²SCAN+U+rVV10", "program": "our DFT code", "energy_above_hull_meV_per_atom": 38, "magnetic_order": "ferromagnetic", "kind_of_order_is_decided_in_this_method": false}, "notes_on_the_results": {"notes": ["The highest energy at which K 3p holds most of the states is −13.15 eV, and the next band begins 8.30 eV above that.", "The remaining notes are on the crystal's structure and ground state.", "The magnetic order is undecided, since the lowest states are too close to rank with confidence. The spins lie 8.0 Å or more apart and hardly couple, so they would be paramagnetic at all but the lowest temperatures.", "The gap depends on the order: in r²SCAN+U+rVV10 and on the same k-points, another state, with opposed spins and no net moment, has a gap that is 0.08 eV wider."]}, "run_times": {"this_property": ["Our DFT code, r²SCAN+U+rVV10 single point with density of states (15 atoms, 4×4×4 k-mesh, 9×9×9 k-mesh for the density of states, spin-polarised): 74 s on 16 vCPUs (Intel Xeon)."]}}